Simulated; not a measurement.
{"formula": "VCoPt6", "space_group": "P4/mmm", "property": "magnetic ground state among collinear orders", "method": {"name": "r²SCAN", "program": "dft", "known_error": "On metals of V to Ni other than oxides and halides in our tests, it told rightly whether a magnet has a net moment or is an antiferromagnet in 82 of 96, made strong magnets' net moments 14% too large on average, and gave moments to 13 of 22 that have no magnetic order. Its competing phases and elements may have used any of our builds. Put on one zero, their energies agreed within 0.13 meV per atom in nine of ten, but about one magnetic run in fifty ended in another state."}, "notes": ["The moments are spins alone, and a site's is that within a sphere whose radius is about 0.4 of its atom's shortest bond.", "A label such as Pt2 counts that element's sites, in the structure's order.", "The values with spin–orbit coupling rest on a further run, with no atom moved and the spins started along c. All the others leave it out.", "Plain r²SCAN's moments in the antiferromagnetic metals that we tested were about right where the measured ones are large, but 1 to 2 μB too high where those are about 2 μB or less. Plain r²SCAN also gives moments, small or large, to many metals that have no magnetic order."], "caution": "Some of these results are doubtful; see the notes after them.", "values": {"magnetic_order": "antiferromagnetic", "kind_of_order_is_decided_in_this_method": true, "net_moment_μB_per_formula_unit": 0.0, "site_moments_μB": {"V": [1.31, -1.31], "Co": [2.35, -2.35, 2.23, -2.23], "Pt2": [0.04, -0.04]}, "with_spin_orbit": {"sizes_of_spin_moments_μB": {"V": 1.35, "Co": 2.28}}, "without_it_on_the_same_k_points": {"sizes_of_spin_moments_μB": {"V": 1.37, "Co": 2.3}}, "list_of_orders": [{"order": "the ground state's order (spins opposed in all of the V–V pairs at 3.87 Å, none of the Co–Co pairs at 3.87 Å and half of the Co–V pairs at 3.88 Å)", "energy_meV_per_magnetic_atom": -48}, {"order": "spins opposed in all of the V–V pairs at 3.87 Å, all of the Co–Co pairs at 3.87 Å and none of the Co–V pairs at 3.88 Å", "energy_meV_per_magnetic_atom": -23}, {"order": "spins opposed in all of the V–V pairs at 3.87 Å, all of the Co–Co pairs at 3.87 Å and all of the Co–V pairs at 3.88 Å", "energy_meV_per_magnetic_atom": -18.0}, {"order": "Co opposed to V (spins opposed in none of the V–V pairs at 3.87 Å, none of the Co–Co pairs at 3.87 Å and all of the Co–V pairs at 3.88 Å)", "energy_meV_per_magnetic_atom": -4.7}, {"order": "parallel spins (1.0 μB on V)", "energy_meV_per_magnetic_atom": 0}]}, "structure": {"cell": {"a": 5.495, "c": 3.866}, "sites": [["V", "1a", 0, 0, 0], ["Co", "1c", 0.5, 0.5, 0], ["Pt", "2f", 0, 0.5, 0], ["Pt", "4k", 0.2477, 0.2477, 0.5]], "relaxed_in": "r²SCAN", "starting_structure": "a calculated one from the Alexandria database"}, "ground_state": {"method": "r²SCAN", "program": "dft", "energy_above_hull_meV_per_atom": 0}, "notes_on_the_results": {"notes": ["By their coarse meshes of k-points, the list's energies can be several meV off.", "Spins are opposed in all of the V–V pairs at 3.87 Å and in half of the Co–V pairs at 3.89 Å.", "This is the lowest state found from 11 collinear starts. The list's distances and energies, per V or Co atom, are from rougher runs with fewer k-points, on the structure relaxed from parallel spins. With the two compared states relaxed and with the full k-points, this state lies 49 meV per V or Co atom below parallel spins. The list leaves out further states, from −9.6 up."]}}